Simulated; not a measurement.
{"series": "Mo (in place of Ru) paired with another guest in Ru", "what_changes": "the other guest", "about": "These values are gathered from the members' own records, and the series may have further members that aren't given here. A pair of members is compared in the methods that have both. The methods disagree on it if two put it in opposite orders, each by more than any stated margin, and it's otherwise too close to tell if one is within that margin. Signs are counted likewise. A percentage is null where the mean size is within the margin. Agreement between methods doesn't show that they're right.", "quantities": [{"quantity": "the greatest binding energy among the forms calculated, positive where the two attract, in eV", "methods_and_checks": ["Plane-wave PAW DFT in VASP 6.6.1, at 0 K and with no zero-point energy, in one periodic supercell of the ideal crystal. The learned potential PET-MAD proposed starts, and r²SCAN relaxed them. PBEsol and RPBE are single points on those structures, scaled to each one's own volume, and might themselves prefer others. All three share r²SCAN's corrections for a denser k-mesh and for elastic images. Against five measured pairs of substitutional metals in Cu and Ag, r²SCAN's mean error is 0.03 eV (29%), and it missed our mark on their differences, so close members may be out of order. It binds six measured pairs with interstitial guests in Nb and Ta 8 to 80% too weakly, which met our mark for two interstitials, and missed it for an interstitial with a substitutional guest. Compounds haven't been checked. In three tests in Al and Cu, a larger cell moved r²SCAN's values by 0.001 to 0.08 eV (2 to 60%)."], "members": [{"member": "C (between the sites)", "note": "r²SCAN's are 2.06 Å apart. Its own record lists doubts.", "r²SCAN": 0.206, "PBEsol": 0.203, "RPBE": 0.191}, {"member": "F (off-centre in a vacancy of Ru)", "note": "r²SCAN's are 2.08 Å apart. Its own record lists doubts.", "r²SCAN": 0.458, "PBEsol": 0.447, "RPBE": 0.41}, {"member": "H (between the sites)", "note": "r²SCAN's are 1.99 Å apart.", "r²SCAN": 0.046, "PBEsol": 0.044, "RPBE": 0.041}, {"member": "N (between the sites)", "note": "r²SCAN's are 2.02 Å apart. Its own record lists doubts.", "r²SCAN": 0.423, "PBEsol": 0.416, "RPBE": 0.391}, {"member": "O (between the sites)", "note": "r²SCAN's are 1.92 Å apart.", "r²SCAN": 0.496, "PBEsol": 0.483, "RPBE": 0.467}], "agreement": {"margin": 0.02, "all methods": {"on_each_member's_sign": {"agree": 5, "disagree": 0}, "on_each_pair's_order": {"agree": 9, "disagree": 0, "too_close_to_tell": 1}}, "PBEsol against r²SCAN": {"on_each_member's_sign": {"agree": 5, "disagree": 0}, "on_each_pair's_order": {"agree": 10, "disagree": 0}, "mean_difference": -0.0072, "mean_absolute_difference_as_percent_of_the_mean_size": 2.2, "mean_absolute_difference_in_changes_between_members_as_percent_of_their_mean_size": 2.6}, "RPBE against r²SCAN": {"on_each_member's_sign": {"agree": 5, "disagree": 0}, "on_each_pair's_order": {"agree": 9, "disagree": 0, "too_close_to_tell": 1}, "mean_difference": -0.0258, "mean_absolute_difference_as_percent_of_the_mean_size": 7.9, "mean_absolute_difference_in_changes_between_members_as_percent_of_their_mean_size": 8.9}}}, {"quantity": "the binding energy of the closest form calculated (r²SCAN's lowest of any within 0.15 Å of the least distance), positive where the two attract, in eV", "methods_and_checks": ["Plane-wave PAW DFT in VASP 6.6.1, at 0 K and with no zero-point energy, in one periodic supercell of the ideal crystal. The learned potential PET-MAD proposed starts, and r²SCAN relaxed them. PBEsol and RPBE are single points on those structures, scaled to each one's own volume, and might themselves prefer others. All three share r²SCAN's corrections for a denser k-mesh and for elastic images. Against five measured pairs of substitutional metals in Cu and Ag, r²SCAN's mean error is 0.03 eV (29%), and it missed our mark on their differences, so close members may be out of order. It binds six measured pairs with interstitial guests in Nb and Ta 8 to 80% too weakly, which met our mark for two interstitials, and missed it for an interstitial with a substitutional guest. Compounds haven't been checked. In three tests in Al and Cu, a larger cell moved r²SCAN's values by 0.001 to 0.08 eV (2 to 60%)."], "members": [{"member": "C (between the sites)", "note": "r²SCAN's are 2.06 Å apart. Its own record lists doubts.", "r²SCAN": 0.206, "PBEsol": 0.203, "RPBE": 0.191}, {"member": "F (off-centre in a vacancy of Ru)", "note": "r²SCAN's are 2.08 Å apart. Its own record lists doubts.", "r²SCAN": 0.458, "PBEsol": 0.447, "RPBE": 0.41}, {"member": "H (between the sites)", "note": "r²SCAN's are 1.99 Å apart.", "r²SCAN": 0.046, "PBEsol": 0.044, "RPBE": 0.041}, {"member": "N (between the sites)", "note": "r²SCAN's are 2.02 Å apart. Its own record lists doubts.", "r²SCAN": 0.423, "PBEsol": 0.416, "RPBE": 0.391}, {"member": "O (between the sites)", "note": "r²SCAN's are 1.92 Å apart.", "r²SCAN": 0.496, "PBEsol": 0.483, "RPBE": 0.467}], "agreement": {"margin": 0.02, "all methods": {"on_each_member's_sign": {"agree": 5, "disagree": 0}, "on_each_pair's_order": {"agree": 9, "disagree": 0, "too_close_to_tell": 1}}, "PBEsol against r²SCAN": {"on_each_member's_sign": {"agree": 5, "disagree": 0}, "on_each_pair's_order": {"agree": 10, "disagree": 0}, "mean_difference": -0.0072, "mean_absolute_difference_as_percent_of_the_mean_size": 2.2, "mean_absolute_difference_in_changes_between_members_as_percent_of_their_mean_size": 2.6}, "RPBE against r²SCAN": {"on_each_member's_sign": {"agree": 5, "disagree": 0}, "on_each_pair's_order": {"agree": 9, "disagree": 0, "too_close_to_tell": 1}, "mean_difference": -0.0258, "mean_absolute_difference_as_percent_of_the_mean_size": 7.9, "mean_absolute_difference_in_changes_between_members_as_percent_of_their_mean_size": 8.9}}}]}